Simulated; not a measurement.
{"material": "Fm-3m TaC(100) on I4/mmm WSi₂(001)", "family": "joints between two conductors", "design": {"substrate": "WSi2", "film": "TaC", "fit": 1}, "method": "One abrupt interface between two stoichiometric slabs in vacuum, at 0 K, with the film strained to the substrate. Indices are on the axes of each space group's standard setting. Each crystal was relaxed beforehand in r²SCAN+rVV10 in VASP. The learned potential PET-MAD ranked its faces and endings, and with D3 chose the arrangement, and but for magnetic metals and some other magnets set the film's thinning and inner displacements and each slab's far face, which DFT holds as they are. r²SCAN+rVV10 in our DFT code (PAW, 480 eV, dipole correction) relaxed up to 6 Å on each side of the interface, and the same atoms of each slab alone, for up to three pairs of endings. The values are those of the pair with the highest work of separation less the cost of its two cuts, which is the potential's less what the bare slabs gain in DFT.", "check_against_measurements": {"summary": "The works were compared with published values for 30 pairs. The 6 pairs of solid elements, whose values rest on estimated surface energies, were 0.27 J/m² off (root mean square), but the 24 of a metal on a carbide, nitride or boride, mostly measured as liquid drops and then raised by 28% (the median by which the solid metals' calculated surface energies exceed their liquids' measured surface tensions), were 1.3 J/m² too high on average, and their differences hardly beat predicting none (1.15 against 1.26 J/m²). The work functions of 41 faces, nearly all of elements, were 0.31 eV off, and 0.11 eV too low on average. Works between other compounds, and the distance, are unchecked. About a fifth of the library was added after this comparison: most of its magnets, ordered alloys and semimetals, every crystal of over 24 atoms, and those with Pr, Nd or a noble gas.", "properties": {"work of separation": {"bar": "missed, with an error in a change of 1.18 J/m², against a bar of 0.45 and 1.44 for predicting no change", "least_change_taken_as_resolved": "1.45 J/m²"}, "contact potential": {"bar": "missed, with an error in a change of 0.41 eV, against a bar of 0.30 and 0.82 for predicting no change", "least_change_taken_as_resolved": "0.45 eV"}}}, "warnings": ["Nothing tests how far the two crystals would react in time, or whether this interface could be grown. Other faces, endings or oxygen contents can give very different values."], "substrate": {"formula": "WSi2", "space_group": "I4/mmm", "lattice_lengths_A": [3.204, 3.204, 7.795], "face": "(001)", "cells_in_the_ending": 1, "outer_planes_before_relaxing": "Si, W at 1.3 Å, Si at 2.6 Å", "on_the_relaxed_bare_face": "each element's outermost atom lies at a depth of 0.0 Å for Si and 1.2 Å for W", "bare_work_function_eV": 4.57}, "film": {"formula": "TaC", "space_group": "Fm-3m", "lattice_lengths_A": [4.455, 4.455, 4.455], "face": "(100)", "cells_in_the_ending": 1, "outer_planes_before_relaxing": "TaC, TaC at 2.2 Å", "on_the_relaxed_bare_face": "each element's outermost atom lies at a depth of 0.0 Å for C and 0.2 Å for Ta", "note": "The lattice lengths are the unstrained crystal's, and the bare levels the strained film's.", "bare_work_function_eV": 3.67}, "fit": "1 cell of TaC(100) on 1 of WSi₂(001), with [01-1] along [100], in 10.3 Å² and 21 atoms; the film is strained by +1.7% and +1.7% in the plane and −0.2% along its normal", "values": {"work_of_separation_J_per_m2": 3.81, "shortest_distance_across_A": 1.87, "contact_potential_eV": -0.9}, "standard_errors": {}, "definitions": {"work_of_separation_J_per_m2": "The energy to part the interface into two relaxed slabs, with the film still strained.", "shortest_distance_across_A": "The shortest distance between an atom of the substrate and one of the film.", "contact_potential_eV": "The film's work function less the substrate's, on the bare faces that join."}, "search": ["the learned potential PET-MAD, with D3's dispersion, relaxed 32 placings, and has a work of separation of 3.72 J/m² for this one", "WSi₂ ends, before relaxing and in one cell of its face, in Si, W at 1.3 Å, Si at 2.6 Å", "TaC ends, before relaxing and in one cell of its face, in TaC, TaC at 2.2 Å"], "other_endings": [], "bonding": "shortest distance across 1.87 Å (C–Si, the film's atom first); contacts within 1.17 times their covalent radii and 0.7 Å of both atoms' shortest: C–Si 9.7 per nm² at 1.87 Å, Ta–W 9.7 per nm² at 3.26 Å", "structure": {"cell_A": [[3.204, 0.0, 0.0], [0.0, 3.204, 0.0], [0.0, 0.0, 38.4]], "symbols": "Si W Si Si W Si Si W Si Ta C Ta C Ta C Ta C Ta C Ta C", "substrate_atoms": 9, "positions_from_the_learned_potential_A": [[1.61, 1.6, 7.54], [0.0, 3.2, 8.82], [1.61, 1.6, 10.07], [0.0, 3.2, 11.38], [1.6, 1.6, 12.67], [0.0, 3.2, 13.96], [1.6, 1.6, 15.27], [0.0, 3.2, 16.55], [1.6, 1.6, 17.81], [1.6, 1.6, 30.64], [3.2, 3.2, 30.86], [3.2, 3.19, 28.52], [1.6, 1.59, 28.59], [1.6, 1.59, 26.36], [3.2, 3.19, 26.36], [3.2, 3.2, 24.15], [1.6, 1.6, 24.15], [1.6, 1.6, 21.93], [3.2, 3.2, 21.94], [3.2, 3.2, 19.81], [1.6, 1.6, 19.69]], "relaxed_positions_A": [[1.61, 1.6, 7.54], [0.0, 3.2, 8.82], [1.61, 1.6, 10.07], [0.0, 3.2, 11.38], [1.6, 1.6, 12.67], [-0.0, 3.2, 13.98], [1.6, 1.6, 15.28], [-0.0, 3.2, 16.58], [1.6, 1.6, 17.82], [1.61, 1.6, 30.64], [3.21, 3.2, 30.86], [3.2, 3.2, 28.52], [1.6, 1.6, 28.6], [1.6, 1.6, 26.36], [3.2, 3.2, 26.36], [3.2, 3.2, 24.12], [1.6, 1.6, 24.16], [1.6, 1.6, 21.94], [3.2, 3.2, 21.95], [3.2, 3.2, 19.84], [1.6, 1.6, 19.69]], "largest_force_eV_per_A": 0.012}, "run_times": ["structure search with the learned potential PET-MAD and D3 (21 atoms): 53 s on 16 vCPUs (Intel Xeon).", "r²SCAN+rVV10 relaxation of a slab in our DFT code, 3 runs (9 to 21 atoms): 22 to 40 s each on 16 vCPUs (AMD EPYC).", "r²SCAN+rVV10 single point of a slab in our DFT code, 3 runs (9 to 21 atoms): 9 to 26 s each on 16 vCPUs (AMD EPYC)."]}